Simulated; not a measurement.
{"formula": "GeOSe", "space_group": "Cc", "property": "spin–orbit splittings at the band edges", "method": {"name": "r²SCAN with spin–orbit coupling", "program": "dft", "known_error": "In our tests on 11 semiconductors with no atom heavier than tellurium, r²SCAN's split-off energies were typically 5% under the measured ones (in Carrier and Wei, arXiv:cond-mat/0403409), while its gaps are usually too narrow, and its spin splittings have had only one test against measurement (Sakano et al., arXiv:1205.3005)."}, "notes": ["The bands, and so the gap, were made self-consistent with spin–orbit coupling, with no atom moved.", "Coordinates of k are in the reciprocal axes of the conventional cell.", "The remaining notes are on the crystal's structure and ground state.", "The gap in r²SCAN is typically 20 to 30% too narrow, by our tests."], "structure": {"cell": {"a": 7.622, "b": 8.489, "c": 5.166, "beta": 126.58}, "sites": [["Ge", "4a", 0, 0.1114, 0], ["O", "4a", 0.0759, 0.0572, 0.7496], ["Se", "4a", 0.1181, 0.3605, 0.2353]], "relaxed_in": "r²SCAN", "starting_structure": "a calculated one from the Alexandria database"}, "values": {"r²SCAN_gap_without_the_coupling_eV": 2.15, "r²SCAN_gap_with_the_coupling_eV": 2.15, "valence_top_at": "near k = (0.03, 1, −0.02)", "conduction_bottom_at": "near k = (0, 0, 0.01)", "valence_spin_splitting_meV": 7, "valence_spin_splitting_coefficient_α_eV_Å": 0.16, "conduction_spin_splitting_meV": 7, "conduction_spin_splitting_coefficient_α_eV_Å": 0.22}, "ground_state": {"method": "r²SCAN", "program": "dft", "energy_above_hull_meV_per_atom": 122, "magnetic_order": "none"}, "notes_on_the_results": {"notes": ["Without the coupling, neither edge is a threefold level that lies clear of the other bands, so no split-off energy is given.", "Spins at the valence edge: the band's two branches lie 7.1 meV apart. The edge lies 0.027 Å⁻¹ from the zone-boundary point k = (0, 1, 0), where time reversal makes them meet, and 1.2 meV higher than the band there. Near that point they part by 2αk, with a linear coefficient α of 0.16 eV Å roughly along [0 0 1] and next to nothing across it. The spins keep mostly to one axis, along [0 1 0]. Their component along it makes up 94% of their squared length, with each direction of k weighted by its splitting squared. Rashba's pattern makes up 67% of the spins' squared length, with the same weights.", "Spins at the conduction edge: the band's two branches lie 6.9 meV apart. The edge lies 0.016 Å⁻¹ from Γ, where time reversal makes them meet, and 1.2 meV lower than the band there. Near Γ they part by 2αk, with a linear coefficient α of 0.22 eV Å roughly across [3 0 −1] and next to nothing along it. The spins circle round the point at right angles to k, in Rashba's pattern. Their component along any one axis makes up at most 51% of their squared length, with each direction of k weighted by its splitting squared. Rashba's pattern makes up 100% of the spins' squared length, with the same weights.", "The remaining notes are on the crystal's structure and ground state.", "Another structure of this formula, one from Alexandria in space group P2_1/c, whose strongest bonds, judged by their lengths, form layers, lies 48 meV per atom below the crystal."]}, "run_times": {"this_property": ["r²SCAN+SOC single point with band energies (6 atoms, 75 k-points, with a search for the band edges over many further k-points): 12 s on 16 vCPUs (AMD EPYC)."]}}